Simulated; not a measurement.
{"formula": "RuIr", "space_group": "P-6m2", "property": "optical response and colour of a metal", "method": {"name": "r²SCAN", "program": "dft", "known_error": "In our tests on 21 metals, its reflectance near 633 nm missed the measured one by 4 percentage points in the median, but by 19 to 28 in copper, TiN and AuAl₂, and in an earlier test by 38 in VN."}, "notes": ["The spectrum is that of independent particles, without local fields or spin–orbit coupling. The free electrons' damping isn't calculated, but taken as 0.1 eV. The transitions between bands are smeared by 0.1 eV, and their lifetimes, which would smooth peaks and dips, are left out.", "A reflectance is a flat surface's at normal incidence, and the colour is that of its mirror reflection in daylight. They and ε are means over polarisations. The film is free-standing and has that mean ε, and the sunlight is AM1.5G. The sphere is far smaller than the wavelength, and a value for a range is a mean over photon energy. The dip is the lowest clear local minimum from 390 to 750 nm, and its place is only rough.", "The lowest plasmon is taken as the first energy at which ε₁ rises through zero with an ε₂ under 2, or under 5 if that zero is sharp."], "structure": {"cell": {"a": 2.721, "c": 4.322}, "sites": [["Ru", "1a", 0, 0, 0], ["Ir", "1d", "1/3", "2/3", 0.5]], "relaxed_in": "r²SCAN", "starting_structure": "a calculated one from the Materials Project"}, "values": {"unscreened_plasma_energy_of_free_electrons_eV": 8.22, "least_unscreened_plasma_energy_over_polarisations_eV": 8.09, "polarisation_of_plasmon_and_onset": "none, as they are those of the mean ε", "lowest_plasmon_eV": null, "interband_onset_eV": null, "reflectance_percent": {"450 nm": 70, "550 nm": 70, "633 nm": 66, "650 nm": 66}, "permittivity_at_633_nm": {"ε1": 1.7, "ε2": 44}, "dip_in_reflectance": {"wavelength_nm": 660, "reflectance_percent": 66}, "interband_ε2": {"0.5 eV": 99, "0.75 eV": 61, "1 eV": 47, "1.25 eV": 41, "1.5 eV": 44, "2 eV": 45, "3 eV": 30, "5 eV": 9.3}, "colour_CIELAB": {"L*": 87, "a*": -2, "b*": 0, "C*": 2}, "sunlight_absorbed_by_an_opaque_piece_percent": 27, "daylight_through_a_10_nm_film_percent": 7, "width_of_hyperbolic_range_eV": 0.0, "absorption_of_a_small_sphere_in_water_um2_per_um3": {"400 to 700 nm": 6.3, "700 to 1350 nm": 2.9}, "mean_interband_ε2_from_800_to_2500_nm": 53}, "ground_state": {"method": "r²SCAN", "program": "dft", "energy_above_hull_meV_per_atom": 21, "magnetic_order": "none"}, "notes_on_the_results": {"notes": ["The free electrons' plasma energy is 8.22 eV (8.3 across c and 8.1 along c). The mean ε₁ first rises through zero at 1.89 eV, but with an ε₂ of 42 that is too damped to count as a plasmon. The mean ε has no plasmon up to 24 eV.", "The mean ε₂ of the transitions between bands is already over 1 at 0.3 eV, the lowest energy that is looked at, so no onset is given.", "At 633 nm, by axis, ε is 12 + 45i across c and −19 + 42i along c. Depending on the polarisation, it reflects 63% across c and 73% along c, a contrast of 10 points.", "The absorption of a small sphere of it in water has no strong, clear peak between 0.5 and 5 eV, but rises to 37 μm² per μm³ by 5 eV. The sphere's plasmon needs ε₁ near −3.5 and a small ε₂.", "From 1.60 eV to 2.21 eV, ε₁ is negative for one polarisation and positive for another. But to count as hyperbolic it has to be larger in size than ε₂ in both, and no such range is 0.05 eV wide. Within that stretch it comes nearest at 1.96 eV, where ε is 12 + 45i across c and −19 + 42i along c.", "The remaining notes are on the crystal's structure and ground state.", "The crystal lies 21 meV per atom above another structure of this formula, one from our own calculations in space group Pmma."]}, "run_times": {"this_property": ["r²SCAN single point with independent-particle optics (2 atoms, 2,560 k-points, 38 bands, k·p interpolation between the k-points): 31 s on 4 vCPUs (Intel Xeon)."]}}